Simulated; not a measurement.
{"title": "A matched pair for the selective deposition of Mo: MoO₂(acac)₂, with no inhibitor, on oxidised TiN and on Si₃N₄", "precursor": "MoO₂(acac)₂ [bis(acetylacetonato)dioxomolybdenum]", "co-reactant": "H₂ [hydrogen]", "series": ["Selective deposition: MoO₂(acac)₂ [bis(acetylacetonato)dioxomolybdenum], with no inhibitor, on two surfaces. The first is each member in turn, and the second is amorphous Si₃N₄ with 4.3 NH₂ and 4.3 NH per nm²"], "method": "Plane-wave PAW DFT, on periodic slabs. Learned potentials quenched any glass and proposed the poses and paths, and r²SCAN+rVV10 refined the lowest, so it gives the structures, bond lengths and charges. The other functionals' energies are single points on those structures, with hybrids only where the slab has a gap. A lower pose or path may exist, and only a few sorts of first reaction were searched.", "known_errors": "Such calculations failed our test of whether they predict a measured selectivity. A kinetic rule, which we fixed beforehand, turned their energies into a call of growth on one surface, on the other, or with no selectivity. It was right for 22 of 50 published cases (44%), where always saying “no selectivity” is right for 25. Of the 25 selective cases it got 6 and had 3 backwards, and it called 9 of the other 25 selective. Where all the functionals agreed it was right for 19 of 38. On 24 further cases it got 11, as does that same guess. This tests the slabs, the energies and that rule together, and says nothing of any one energy's accuracy. The simpler comparisons of rates that are given here weren't tested themselves, and neither they nor the methods' agreement should be read as a forecast of whether or where a film grows. Each surface is one small, ideal patch, which is taken to stay as it is. A rate is that of the most reactive site that was found, however scarce, so a face with few such sites can seem as reactive as one with many. Steps, grain boundaries, dirt, later reactions, the precursor's decomposition in the gas and the growth of nuclei are left out, so a ratio of first steps' rates isn't a film's selectivity. This method's transition states missed our check against measurements: r²SCAN+rVV10 put 18 of 19, mostly of small molecules on silicon and metals, lower against the gas than experiments do, and was off by 0.38 eV on average (76% of their mean size, or 3.7 decades in a rate at 250 °C), and rev-vdW-DF2 by 0.30 eV (59%). A second check judged r²SCAN+rVV10's mean errors by pass marks that we fixed beforehand. Its measurements are mostly of small molecules, and its desorptions mostly of weakly bound ones, near 200 K. The 55 free-energy barriers to desorption from metals were 22% off, mostly too high, which passes, but is no better than guessing one value for all (rev-vdW-DF2 was 30% off, mostly too low, and misses). Without Au and Ag r²SCAN+rVV10's error is 32%, which would miss. The 31 on bare oxides and graphite were 18% off, which passes (rev-vdW-DF2 was 29% off, and misses). The 20 prefactors of desorption were 1.5 decades off, mostly too high, which only just passes, but is no better than guessing one value for all. The 16 free-energy barriers to a first reaction on metals were 26% off, mostly too low, which misses (rev-vdW-DF2 was 26% off, mostly too low, and misses). The 14 free-energy barriers to a layer's decomposition on metals were 51% off, mostly too high, which misses, and is no better than guessing one value for all (rev-vdW-DF2 was 50% off, and misses). The worst was four times too high, in a perfect layer that left its fragments no free site, and 3 more layers gave no value. The 10 chances that a precursor reacts at a collision were 4.2 decades off, too high in 8, which misses, and is no better than guessing one value for all (rev-vdW-DF2 was 4.0 decades off, too high in 8, and misses). About half of those references are our estimates from the dose that saturates a face, whereas the calculation is for its best site. The 12 chances that H₂ or CH₄ reacts at a collision with a metal were 1.6 decades off, too high in 12, which passes (rev-vdW-DF2 was 1.0 decades off, too high in 10, and passes). The 43 full layers' densities were 27% off, which misses. On metals the outcome was right for 42 of 43 molecules that react on heating, and 18 of 27 that leave whole, which misses. Another 5 of its slowest cases hadn't ended. No rate was checked for a precursor of Mo, Ru or Hf, on a native oxide, or for any precursor on a layer. Our oxidised TiN ends in a closed, ordered layer, in which each O is bonded to three Ti, with no terminal OH or open Ti. In r²SCAN+rVV10 at 250 °C, eight inhibitors reacted 3 to 26 decades more slowly on it than on our amorphous TiO₂, so a real, disordered oxide on TiN may be far more reactive. The Si₃N₄ slab isn't in its lowest form. The values here count from the slab as it was prepared, unless they say otherwise.", "definitions": "Energies are electronic ones, in eV, with no zero-point term. A binding energy, a top and a reaction energy count from the surface and the molecule apart, and are negative where they lie lower. A reaction's top is its highest saddle, or what stands in for one, and its products may lie higher still. Its barrier is that top above the whole molecule's bound state, as it's given. No barrier was searched between that state and the gas or a path's start, so the desorption barrier is taken as the binding's size. A reaction's values are those of the site where its path was followed, and its product may lie lower at another. A table of the fastest reaction's rates takes each method's own fastest at each temperature. A star marks what is bound to the surface, and ·H a molecule or ligand that has taken up a hydrogen.", "rates": {"about": "Rates are by transition-state theory, from each named method's energies on r²SCAN+rVV10's structures, with a value for each temperature. The spread is the range of the methods' logarithms. rev-vdW-DF2 and optB88-vdW are close kin, so their agreement shows little. Gases are ideal, with their translation, rigid rotation, symmetry number and spin. Calculated vibrations are r²SCAN+rVV10's harmonic ones, of the whole molecule and of the surface's light atoms that it engages. A small imaginary one counts as real, and any under 50 cm⁻¹ is raised to that. Estimated vibrations come from a rule of ours, which turns a gas's rigid motions into soft vibrations and is fitted to calculated ones, so their prefactors are only typical ones. On 919 calculated states, most of them outside that fit, it misses the free energy's thermal part by 12% on average (about 13-fold in a rate at 280 °C), and by far more with bulky ligands, so it's shifted to match a like calculated state where there is one. Where H₂ meets a precursor's fragment, the estimate for a top or an added product is instead the median of the like calculated ones, which misses those by 7% on average. Every site is taken to cover 0.2 nm², to match the calculated one, to ignore its neighbours and to trap each molecule that strikes it while it's empty. Desorption follows from that by detailed balance. “At once” marks a constant over kT/h, about 10¹³ s⁻¹, where this theory fails and no spread is given. A reaction's rate is how fast an unreacted site is converted for good, if that were its only reaction. A product can fall back until its by-product leaves, or until a further step uses it up, which is assumed to take a second. Only the time that a site spends unreacted is counted, so a rate can exceed that step's. The rate includes the wait for a molecule, so it can't exceed the collisions, and methods that all reach that limit may still differ on the barrier. Tunnelling, other conformers and a weakly bound molecule's free gliding are left out, so the spread isn't the whole error. These are single steps on an ideal face, and not rates of growth.", "celsius": [150, 250, 350], "pressures_Pa": {"co-reactant": 100}}, "surfaces": {"oxidised TiN": {"is": "TiN(111), with a full layer of O in the places of the next N, and H on one O in three", "note": "The full, ordered layer is an idealised ending.", "work_function_eV": {"r²SCAN+rVV10": 3.53}}, "Si₃N₄": {"is": "amorphous Si₃N₄ with 4.3 NH₂ and 4.3 NH per nm²", "note": "This is one patch of 1.2 nm² of one glass, whose sites differ from each other and from other patches'. Its top has tetrahedra that share an edge, which may be unusually reactive.", "slab's_band_edges_from_the_vacuum_eV": {"r²SCAN+rVV10": {"highest_filled": -4.53, "lowest_empty": -0.76}, "HSE06-D3(BJ)": {"highest_filled": -5.15, "lowest_empty": -0.75}}}}, "precursor_on_the_clean_surfaces": {"oxidised TiN": {"cell": "1.62 nm², 196 atoms before the gas, 3×3 k-points and 540 eV", "doubts": ["Some of these results are doubtful; see the notes after them."], "whole_molecule": {"held_by": "1 bond between its O and the face's Ti and 1 hydrogen bond between its O and the face's H", "shortest_distances_Å": {"its O to the face's Ti": 1.75, "its O to the face's H": 1.67}, "its_most_stretched_bond": "Mo–O, by 15%", "bader_charge_of_the_bound_molecule_e": -0.57, "binding_energy_eV": {"r²SCAN+rVV10": -1.76, "rev-vdW-DF2": -1.31, "optB88-vdW": -1.8, "spread": "0.49 eV (28%)"}, "vibrations": "calculated", "desorption": {"log10_prefactor_per_second_at_250_C": 20.6, "log10_rate_constant_per_second": {"r²SCAN+rVV10": [0.3, 4.2, 6.8], "rev-vdW-DF2": [5.6, 8.5, 10.4], "optB88-vdW": [-0.1, 3.8, 6.5], "spread": [5.7, 4.7, 3.9]}}}, "fastest_reaction_by_r²SCAN+rVV10_at_250_C": {"equation": "O–H* + MoO₂(acac)₂ → O–MoO₂(acac)* + Hacac", "sort": "exchange of its acac with the face's O–H", "lengths_at_its_top_Å": {"O–H, parting": 2.81, "H–O, forming": 1.01, "Mo–O, forming": 2.98}, "barrier_eV": {"r²SCAN+rVV10": 1.68, "rev-vdW-DF2": 1.45, "optB88-vdW": 1.59, "spread": "0.23 eV (14%)"}, "top_eV": {"r²SCAN+rVV10": -0.08, "rev-vdW-DF2": 0.14, "optB88-vdW": -0.21, "spread": "0.35 eV"}, "reaction_energy_with_the_by_product_in_the_gas_eV": {"r²SCAN+rVV10": -0.8, "rev-vdW-DF2": -0.53, "optB88-vdW": -0.64, "spread": "0.27 eV (34%)"}, "desorption_barrier_of_the_by_product_eV": {"r²SCAN+rVV10": 0.48, "rev-vdW-DF2": 0.48, "optB88-vdW": 0.74, "spread": "0.26 eV (54%)"}, "vibrations": "calculated", "log10_prefactor_per_second_at_250_C": 13.0}, "log10_rate_of_the_fastest_reaction_per_site_per_second": {"r²SCAN+rVV10": [-6.7, -3.2, -3.1], "rev-vdW-DF2": [-5.4, -5.1, -4.8], "optB88-vdW": [-5.6, -2.2, -2.1], "spread": [1.3, 2.9, 2.7]}, "notes_on_the_results": {"doubts": ["The face has rearranged under the bound molecule, in that 3 of its Ti–N bonds parted. The binding includes that, and no barrier to it was searched for."]}}, "Si₃N₄": {"cell": "2.33 nm², 210 atoms before the gas, 1×1 k-points and 540 eV", "doubts": ["Some of these results are doubtful; see the notes after them."], "whole_molecule": {"held_by": "1 hydrogen bond between its O and the face's H", "shortest_distances_Å": {"its O to the face's H": 2.16}, "bader_charge_of_the_bound_molecule_e": -0.04, "binding_energy_eV": {"r²SCAN+rVV10": -1.21, "rev-vdW-DF2": -1.01, "optB88-vdW": -1.36, "HSE06-D3(BJ)": -1.36, "spread": "0.35 eV (29%)"}, "vibrations": "calculated", "desorption": {"log10_prefactor_per_second_at_250_C": 19.5, "log10_rate_constant_per_second": {"r²SCAN+rVV10": [6.3, 8.9, 10.6], "rev-vdW-DF2": [8.6, 10.7, 12.1], "optB88-vdW": [4.5, 7.4, 9.3], "HSE06-D3(BJ)": [4.5, 7.4, 9.3], "spread": [4.1, 3.3, 2.8]}}}, "fastest_reaction_by_r²SCAN+rVV10_at_250_C": {"equation": "N–H* + MoO₂(acac)₂ → N–MoO₂(acac)* + Hacac", "doubts": ["Some of these results are doubtful; see the notes after them."], "sort": "exchange of its acac with the face's N–H", "lengths_at_its_top_Å": {"N–H, parting": 1.5, "H–O, forming": 1.1, "Mo–N, forming": 2.06}, "barrier_eV": {"r²SCAN+rVV10": 0.72, "rev-vdW-DF2": 0.68, "optB88-vdW": 0.71, "HSE06-D3(BJ)": 0.66, "spread": "0.06 eV (8%)"}, "top_eV": {"r²SCAN+rVV10": -0.49, "rev-vdW-DF2": -0.33, "optB88-vdW": -0.65, "HSE06-D3(BJ)": -0.7, "ωB97M-V": -0.49, "spread": "0.37 eV (76%)"}, "reaction_energy_with_the_by_product_in_the_gas_eV": {"r²SCAN+rVV10": -0.03, "rev-vdW-DF2": -0.05, "optB88-vdW": -0.16, "HSE06-D3(BJ)": -0.38, "ωB97M-V": -0.02, "spread": "0.36 eV"}, "the_same_with_the_product_settled_to_a_lower_form_which_the_rates_do_not_use_eV": {"r²SCAN+rVV10": -0.21, "rev-vdW-DF2": -0.21, "optB88-vdW": -0.33, "HSE06-D3(BJ)": -0.59, "ωB97M-V": -0.25, "spread": "0.38 eV (181%)"}, "desorption_barrier_of_the_by_product_eV": {"r²SCAN+rVV10": 0.81, "rev-vdW-DF2": 0.62, "optB88-vdW": 0.84, "HSE06-D3(BJ)": 0.69, "ωB97M-V": 0.86, "spread": "0.24 eV (30%)"}, "vibrations": "calculated", "log10_prefactor_per_second_at_250_C": 12.6, "notes_on_the_results": {"doubts": ["Another proposed path, which might be lower, came to nothing in DFT."]}}, "log10_rate_of_the_fastest_reaction_per_site_per_second": {"r²SCAN+rVV10": [3.0, 1.9, 1.1], "rev-vdW-DF2": [1.2, 0.4, -0.2], "optB88-vdW": [4.0, 3.3, 2.4], "HSE06-D3(BJ)": [4.1, 3.7, 2.8], "spread": [2.9, 3.3, 3.0]}, "other_reactions": [{"equation": "N–H* + MoO₂(acac)₂ → N–MoO(OH)(acac)₂*", "doubts": ["Some of these results are doubtful; see the notes after them."], "r²SCAN+rVV10": {"top_eV": -0.32, "reaction_energy_eV": -0.7}, "notes_on_the_results": {"doubts": ["At 250 °C its product mostly falls back.", "Its reaction energy is that of a lower form of the product, to which no way was calculated."]}}], "notes_on_the_results": {"doubts": ["D3's coefficients for Mo switch near these structures, by a step of about 0.13 eV for each such atom, so HSE06-D3(BJ)'s values are less sure."]}}}, "co_reactant_on_the_clean_surface": {"oxidised TiN": {"cell": "0.93 nm², 112 atoms before the gas, 3×3 k-points and 540 eV", "whole_molecule": {"held_by": "no bond or hydrogen bond, going by distances", "shortest_distances_Å": {"its H to the face's H": 2.23}, "bader_charge_of_the_bound_molecule_e": 0.0, "binding_energy_eV": {"r²SCAN+rVV10": -0.08, "rev-vdW-DF2": -0.08, "optB88-vdW": -0.1, "spread": "0.02 eV"}, "vibrations": "calculated", "desorption": {"log10_prefactor_per_second_at_250_C": 12.7, "log10_rate_constant_per_second": {"r²SCAN+rVV10": [12.8, 12.8, 12.8], "rev-vdW-DF2": [12.8, 12.8, 12.8], "optB88-vdW": [12.6, 12.6, 12.6], "spread": [0.2, 0.2, 0.2]}}}, "fastest_reaction_by_r²SCAN+rVV10_at_250_C": {"equation": "OH* + H₂ → H* + H₂O", "sort": "condensation of its H–H with the face's O–H group", "lengths_at_its_top_Å": {"H–H, parting": 1.14, "H–O, forming": 1.04, "Ti–H, forming": 1.76}, "barrier_eV": {"r²SCAN+rVV10": 2.64, "rev-vdW-DF2": 2.62, "optB88-vdW": 2.71, "spread": "0.09 eV (3%)"}, "top_eV": {"r²SCAN+rVV10": 2.56, "rev-vdW-DF2": 2.54, "optB88-vdW": 2.6, "spread": "0.06 eV (2%)"}, "reaction_energy_with_the_by_product_in_the_gas_eV": {"r²SCAN+rVV10": 1.66, "rev-vdW-DF2": 1.53, "optB88-vdW": 1.62, "spread": "0.13 eV (8%)"}, "desorption_barrier_of_the_by_product_eV": {"r²SCAN+rVV10": 0.65, "rev-vdW-DF2": 0.59, "optB88-vdW": 0.62, "spread": "0.06 eV (9%)"}, "vibrations": "calculated", "log10_prefactor_per_second_at_250_C": 10.5}, "log10_rate_of_the_fastest_reaction_per_site_per_second": {"r²SCAN+rVV10": [-27.7, -21.6, -17.6], "rev-vdW-DF2": [-27.4, -21.4, -17.4], "optB88-vdW": [-28.1, -22.0, -17.9], "spread": [0.7, 0.6, 0.5]}, "other_reactions": [{"equation": "H₂ → H* + H*", "r²SCAN+rVV10": {"top_eV": 2.7, "reaction_energy_eV": 1.2}}]}}, "co_reactant_on_what_the_precursor_leaves_at_250_C": {"Si₃N₄": {"the_fragment": "It's the product of N–H* + MoO₂(acac)₂ → N–MoO₂(acac)* + Hacac. The fragment is taken as given. By r²SCAN+rVV10 at 250 °C and 10 Pa it forms at 10^1.9 s⁻¹ for each site. That first reaction has doubts of its own. An atom that is called the face's may be the fragment's.", "cell": "2.33 nm², 226 atoms before the gas, 1×1 k-points and 540 eV", "whole_molecule": {"held_by": "no bond or hydrogen bond, going by distances", "shortest_distances_Å": {"its H to the face's N": 2.73}, "bader_charge_of_the_bound_molecule_e": -0.01, "binding_energy_eV": {"r²SCAN+rVV10": -0.07, "rev-vdW-DF2": -0.06, "optB88-vdW": -0.09, "HSE06-D3(BJ)": -0.08, "ωB97M-V": -0.08, "spread": "0.03 eV"}, "vibrations": "calculated", "desorption": {"log10_rate_constant_per_second": {"r²SCAN+rVV10": ["at once", "at once", "at once"], "rev-vdW-DF2": ["at once", "at once", "at once"], "optB88-vdW": ["at once", "at once", "at once"], "HSE06-D3(BJ)": ["at once", "at once", "at once"], "ωB97M-V": ["at once", "at once", "at once"]}}}, "fastest_reaction_by_r²SCAN+rVV10_at_250_C": {"equation": "MoO₂(acac)* + H₂ → MoHO₂* + Hacac", "sort": "transfer of its hydrogen to the fragment's acac", "lengths_at_its_top_Å": {"H–H, parting": 0.94, "H–O, forming": 1.29, "Mo–H, forming": 1.92}, "reaction_energy_with_the_by_product_in_the_gas_eV": {"r²SCAN+rVV10": 1.28, "rev-vdW-DF2": 1.13, "optB88-vdW": 1.38, "ωB97M-V": 1.2}, "desorption_barrier_of_the_by_product_eV": {"r²SCAN+rVV10": 0.21, "rev-vdW-DF2": 0.07, "optB88-vdW": 0.29, "HSE06-D3(BJ)": 0.15, "ωB97M-V": 0.17, "spread": "0.22 eV (105%)"}, "vibrations": "calculated", "log10_prefactor_per_second_at_250_C": 10.8}, "other_reactions": [{"equation": "MoO₂(acac)* + H₂ → MoHO(OH)(acac)*", "r²SCAN+rVV10": {"reaction_energy_eV": 0.31}, "notes_on_the_results": {"doubts": ["At 250 °C its product mostly falls back."]}}]}}, "comparison": {"about": "These are calculated steps on ideal slabs, and no forecast of whether or where a film grows, even where the methods agree. A rule that we built on such steps called 22 of 50 published cases of selective deposition rightly (44%), where always saying “no selectivity” gets 25. What follows comes from the same states as the rates above. The precursor's uptake is how often an empty site gains it for at least a second. Where the bound molecule stays that long, every collision is assumed to count, less any that a calculated saddle before that state turns back. Otherwise it's the collisions times the chance of its likeliest reaction that leaves its central atom there. It has a range where a product can fall back or carry that atom off, or where the whole molecule, if it ignored its neighbours, would fill most sites but leaves within a second, as the further step that uses that state up takes a second or no time. Where r²SCAN+rVV10 has a by-product leave within that second, its calculated exit is the further step, and gives no range.", "log10_of_the_precursor's_uptake_on_oxidised TiN_over_that_on_Si₃N₄": {"r²SCAN+rVV10": ["-5.8 to 1.2", -4.8, -4.2], "rev-vdW-DF2": [-6.6, -5.4, -4.7], "optB88-vdW": [0.1, "-5.1 to 0.8", -4.4], "spread": [7.8, 6.2, 0.5]}, "at_250_C": "By r²SCAN+rVV10, on oxidised TiN the precursor is taken up by reacting (O–H* + MoO₂(acac)₂ → O–MoO₂(acac)* + Hacac), at about 10^-3 s⁻¹. On oxidised TiN that reaction may have an easier way than the one that is given, so the rate may be too low. On Si₃N₄ the precursor is taken up by reacting (N–H* + MoO₂(acac)₂ → N–MoO₂(acac)* + Hacac), at about 10^2 s⁻¹. On Si₃N₄ that reaction may have an easier way than the one that is given, so the rate may be too low. Its calculated uptake is at least tenfold faster on Si₃N₄ by r²SCAN+rVV10 and rev-vdW-DF2, but left undecided between the two by optB88-vdW."}, "run_times": {"about": "Measured hours of all the calculations that this pair draws on, most of which other records share. A card is a GPU.", "programs": ["dft", "dft", "PET-MAD-S 1.6.0", "dft-python", "simple-dftd3 1.7"], "r²SCAN+rVV10": {"core_hours": 7527.4}, "rev-vdW-DF2": {"core_hours": 311.77}, "optB88-vdW": {"core_hours": 234.73}, "HSE06-D3(BJ)": {"core_hours": 60.22, "card_hours": 0.01}, "ωB97M-V": {"core_hours": 353.61, "card_hours": 0.01}, "searches, and other runs": {"core_hours": 1061.35, "card_hours": 0.26}}}